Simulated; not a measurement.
{"material": "amorphous SiO₂/largely crystalline HfO₂ with an oxide layer of 75% Gd and 25% Mg", "family": "dipole layers between amorphous silica and largely crystalline hafnia", "design": {"dopant": "Gd", "codopant": "Mg", "share": 25}, "added_cations_1e14_per_cm2": {"Gd": 5.44, "Mg": 1.81}, "method": "Learned potentials made this structure. NEP89 quenched the two films, and PET-MAD relaxed them, and then, with every mass set to 25 u, melted the middle of the stack at 5000 K, held it at 3200 K for 4.5 ps, cooled it to 1400 K in 9 ps and then to 100 K, and relaxed it. r²SCAN in VASP at 420 eV (PAW, Γ point, dipole correction) then relaxed it for up to 12 steps, towards 0.12 eV/Å. Atoms tagged 0 stayed where the potentials put them, and those tagged 2 moved as one body. A threshold shift is the vacuum step of a blank, which is the same stack with a layer of HfO₂, less this stack's. The learned potential is poor for open 4f shells, so it melted Y in place of Gd, and only the DFT relaxation tells the two apart. There Gd is trivalent, with its 4f electrons held in the core, so their levels are left out of the gap. Our DFT code has no PAW file of Eu, Gd or Yb with 4f in the core, so VASP calculated these cells. The undoped ones are our DFT code's.", "check_against_measurements": "This method missed its check: for six elements, differences between mean shifts were 0.32 V off, where 0.25 was allowed and predicting no change gives 0.44. That supports a large change's direction, and not its size. The other quantities are unchecked. Measured with Gd alone, in other stacks: about −0.35 V from a cap of unknown dose, though +0.11 V without the gate's silicon overlayer (Caraveo-Frescas et al., Applied Physics Letters, 2012).", "limits": "There is no silicon channel, gate metal or fixed charge, and the layer was put at the interface by hand. The potentials have no explicit long-range electrostatics. PET-MAD's energies favour large dipoles more than r²SCAN's do, so it probably exaggerates differences between layers. The slab's free faces can set its gap. The melt's height is fixed by an assumed volume for each oxide, which the added thickness mostly repeats.", "note": "This is one small glass. Its step scatters from glass to glass by 0.6 to 1.2 V, depending on the layer, so only the mean of many is a prediction. A state's shares are of its weight inside VASP's PAW spheres, and another division would give other shares.", "zero_of_the_shifts": "The blank only adds HfO₂ to HfO₂, which should shift nothing, yet its vacuum step lies 0.26 ± 0.05 V from that of the stack with no layer, for an unknown cause. So the zero of these shifts is unsure by about that much, and those from the blank were mostly more negative than the measured ones.", "threshold_shift_of_all_cells_V": {"mean": -0.456, "standard_error": 0.075, "cells": 126, "mean_from_the_stack_with_no_layer": -0.186}, "r2SCAN": {"vacuum_step_hafnia_less_silica_eV": -0.962, "slab_gap_eV": 3.803, "highest_filled_state_shares": {"O": 0.9, "Si": 0.01, "Hf": 0.03, "Gd": 0.07, "Mg": 0.0}, "lowest_empty_state_shares": {"O": 0.16, "Si": 0.0, "Hf": 0.81, "Gd": 0.03, "Mg": 0.0}, "threshold_shift_V": -0.66, "largest_force_left_eV_per_angstrom": 0.215, "dopants": {"Gd": {"effective_coordination_number": 6.0, "oxygen_bond_angstrom": 2.326, "share_of_its_oxygens_on_Si": 0.35, "share_of_its_oxygens_on_Hf": 0.81}, "Mg": {"effective_coordination_number": 4.17, "oxygen_bond_angstrom": 1.999, "share_of_its_oxygens_on_Si": 0.56, "share_of_its_oxygens_on_Hf": 0.44}}, "Si_O_Si_bridges": 43, "oxygens_on_one_Si": 10, "O_O_bonds": 0}, "structure_from_the_learned_potentials": {"cell_angstrom": [10.5, 10.5, 29.0], "elements": "O Si O Si O O O Si Si Si Si O O O O O O O Si O O O O O O O O Si Si O O O Si Si Si Si O O O O O Si O Si Si O O Si O O O Si Si Si O O Si O O O O O O O O O O Si Si O O Si O O O O Hf O Hf O Hf O O O O O O O Hf O O O O Hf O Hf Hf Hf Hf Hf O O O O O O O O Hf Hf O O O O O O O O Hf Hf O O Hf O Hf O O Hf O Hf O Hf O O Hf O Hf O Hf Hf O Hf O O O O O O Gd O Gd O O O Gd Mg Gd Mg O O Gd Gd O", "tags": "1110001101110111100011001101110100101100111100011110000000010000010000011221121111111212211212212211222212111121112221121222222221121121221211221111111111111111111", "positions_angstrom": [[8.647, 5.266, 12.917], [6.604, 9.405, 13.718], [6.755, 2.735, 9.943], [8.991, 2.382, 6.409], [5.299, 9.043, 7.308], [9.316, 6.219, 5.323], [6.892, 10.194, 12.293], [8.183, 0.607, 11.851], [4.609, 7.704, 7.891], [1.868, 3.973, 11.567], [6.445, 2.928, 11.551], [2.851, 1.495, 10.772], [9.418, 9.768, 7.671], [2.952, 3.122, 12.599], [6.802, 5.638, 9.52], [2.427, 7.499, 10.396], [3.974, 5.514, 9.63], [3.86, 3.095, 8.197], [1.38, 1.75, 6.768], [6.755, 5.609, 5.316], [2.536, 5.454, 12.007], [5.192, 7.795, 9.442], [10.026, 8.776, 5.322], [5.055, 3.831, 6.057], [5.217, 1.927, 11.828], [8.417, 0.781, 10.226], [8.08, 2.36, 7.763], [3.381, 6.328, 10.932], [8.875, 6.287, 11.693], [1.404, 8.921, 12.307], [10.437, 7.407, 7.521], [7.811, 2.212, 12.289], [5.292, 5.45, 5.989], [2.692, 6.386, 6.34], [2.548, 0.704, 9.416], [8.342, 5.941, 8.949], [4.858, 6.66, 11.581], [9.286, 5.612, 10.222], [0.071, 2.704, 6.682], [8.96, 0.892, 5.705], [2.084, 3.961, 9.928], [3.671, 1.673, 12.155], [7.235, 4.82, 14.936], [1.3, 8.657, 10.702], [9.948, 10.167, 6.172], [8.339, 5.241, 7.508], [8.464, 3.611, 5.49], [7.503, 1.556, 9.092], [9.913, 7.369, 12.165], [1.709, 9.937, 9.836], [8.002, 8.662, 14.144], [4.161, 2.634, 6.674], [5.199, 0.071, 7.823], [8.218, 5.172, 5.889], [0.951, 0.298, 6.17], [2.693, 2.35, 6.003], [10.4, 7.28, 5.89], [2.547, 5.174, 7.433], [3.906, 0.121, 8.802], [10.378, 8.404, 9.923], [8.208, 7.57, 8.79], [5.4, 6.366, 7.356], [3.919, 6.022, 5.306], [6.625, 0.3, 8.531], [1.715, 1.569, 8.332], [5.367, 8.35, 13.701], [4.995, 1.237, 6.697], [9.597, 8.398, 8.521], [3.162, 4.442, 8.761], [3.12, 7.67, 7.234], [1.366, 6.71, 5.488], [6.07, 6.782, 10.395], [2.612, 7.795, 16.01], [1.791, 9.742, 23.69], [1.792, 6.244, 23.694], [7.678, 5.292, 19.349], [4.355, 4.414, 19.53], [1.789, 2.742, 23.69], [5.87, 4.021, 15.995], [10.453, 6.14, 19.964], [4.228, 1.09, 19.477], [5.214, 6.328, 20.043], [7.715, 6.652, 16.682], [4.467, 2.796, 15.227], [6.39, 10.421, 14.97], [4.196, 4.495, 21.681], [4.616, 5.51, 15.013], [9.446, 4.5, 21.679], [2.942, 7.993, 23.266], [2.946, 9.792, 19.008], [5.13, 0.975, 17.799], [9.449, 7.992, 21.681], [4.838, 7.587, 17.813], [2.938, 0.993, 23.263], [6.717, 0.995, 21.877], [3.47, 6.224, 16.653], [0.356, 9.742, 22.161], [5.607, 6.244, 22.165], [4.165, 8.33, 19.557], [9.734, 7.972, 19.499], [9.442, 0.999, 21.678], [1.471, 4.495, 21.876], [9.482, 9.746, 23.629], [9.48, 2.747, 23.63], [2.858, 5.436, 18.507], [9.484, 6.244, 23.636], [6.925, 2.364, 16.325], [2.258, 4.676, 15.963], [10.103, 8.82, 13.538], [9.344, 4.364, 19.505], [6.721, 4.496, 21.875], [3.362, 10.409, 15.891], [9.95, 4.322, 17.528], [0.311, 2.854, 20.034], [4.192, 0.994, 21.68], [7.043, 6.244, 23.693], [4.233, 9.745, 23.638], [0.83, 1.435, 17.79], [6.674, 6.64, 18.357], [8.188, 0.995, 23.262], [7.899, 8.2, 18.818], [4.233, 6.242, 23.634], [8.192, 7.993, 23.264], [1.476, 7.994, 21.874], [2.938, 4.492, 23.264], [7.04, 2.746, 23.691], [6.723, 7.993, 21.876], [5.603, 2.745, 22.164], [7.042, 9.743, 23.691], [10.047, 1.13, 19.281], [3.574, 0.54, 13.245], [5.604, 9.743, 22.165], [5.426, 2.734, 20.073], [10.479, 8.286, 17.715], [0.353, 2.745, 22.161], [0.031, 9.771, 20.021], [8.19, 4.495, 23.264], [1.467, 0.994, 21.874], [8.837, 2.212, 16.702], [0.355, 6.245, 22.165], [3.136, 2.778, 19.056], [4.99, 0.956, 15.873], [4.198, 8.0, 21.683], [4.23, 2.744, 23.633], [9.085, 0.304, 17.188], [5.373, 9.752, 20.045], [7.322, 7.055, 11.499], [5.372, 4.885, 17.733], [8.668, 8.658, 16.443], [0.434, 3.667, 12.087], [1.56, 9.724, 16.99], [6.122, 4.345, 12.159], [0.861, 9.667, 14.877], [9.461, 0.071, 12.625], [1.587, 3.594, 17.729], [3.239, 4.088, 14.357], [6.283, 6.126, 13.442], [9.33, 3.357, 13.088], [9.934, 7.401, 15.061], [8.609, 2.457, 18.782], [2.955, 9.177, 14.094], [9.284, 5.426, 15.512], [9.548, 3.135, 15.067]]}, "structure_after_r2SCAN": {"cell_angstrom": [10.5, 10.5, 29.0], "elements": "O Si O Si O O O Si Si Si Si O O O O O O O Si O O O O O O O O Si Si O O O Si Si Si Si O O O O O Si O Si Si O O Si O O O Si Si Si O O Si O O O O O O O O O O Si Si O O Si O O O O Hf O Hf O Hf O O O O O O O Hf O O O O Hf O Hf Hf Hf Hf Hf O O O O O O O O Hf Hf O O O O O O O O Hf Hf O O Hf O Hf O O Hf O Hf O Hf O O Hf O Hf O Hf Hf O Hf O O O O O O Gd O Gd O O O Gd Mg Gd Mg O O Gd Gd O", "tags": "1110001101110111100011001101110100101100111100011110000000010000010000011221121111111212211212212211222212111121112221121222222221121121221211221111111111111111111", "positions_angstrom": [[8.651, 5.47, 12.971], [6.392, 9.6, 13.525], [6.647, 2.782, 9.864], [8.991, 2.382, 6.409], [5.299, 9.043, 7.308], [9.316, 6.219, 5.323], [6.677, 10.498, 12.172], [8.042, 0.83, 11.808], [4.609, 7.704, 7.891], [1.717, 4.007, 11.495], [6.403, 3.199, 11.441], [2.872, 1.389, 10.807], [9.418, 9.768, 7.671], [2.671, 3.097, 12.553], [6.79, 5.634, 9.474], [2.358, 7.477, 10.449], [3.956, 5.49, 9.68], [3.86, 3.095, 8.197], [1.38, 1.75, 6.768], [6.755, 5.609, 5.316], [2.51, 5.427, 12.029], [5.158, 7.759, 9.443], [10.026, 8.776, 5.322], [5.055, 3.831, 6.057], [5.088, 2.373, 11.834], [8.397, 0.915, 10.212], [8.08, 2.36, 7.763], [3.356, 6.337, 10.964], [8.847, 6.404, 11.67], [1.305, 9.104, 12.221], [10.437, 7.407, 7.521], [7.717, 2.434, 12.21], [5.292, 5.45, 5.989], [2.692, 6.386, 6.34], [2.548, 0.688, 9.406], [8.342, 5.941, 8.949], [4.812, 6.714, 11.596], [9.266, 5.642, 10.244], [0.071, 2.704, 6.682], [8.96, 0.892, 5.705], [2.034, 3.97, 9.886], [3.64, 1.814, 12.163], [7.086, 4.885, 14.869], [1.266, 8.685, 10.658], [9.948, 10.167, 6.172], [8.339, 5.241, 7.508], [8.464, 3.611, 5.49], [7.45, 1.604, 9.066], [9.911, 7.485, 12.101], [1.707, 9.89, 9.71], [7.729, 8.688, 13.769], [4.161, 2.634, 6.674], [5.199, 0.071, 7.823], [8.218, 5.172, 5.889], [0.951, 0.298, 6.17], [2.693, 2.35, 6.003], [10.4, 7.28, 5.89], [2.547, 5.174, 7.433], [3.906, 0.121, 8.802], [10.345, 8.437, 9.914], [8.208, 7.57, 8.79], [5.4, 6.366, 7.356], [3.919, 6.022, 5.306], [6.625, 0.3, 8.531], [1.715, 1.569, 8.332], [5.113, 8.607, 13.507], [4.995, 1.237, 6.697], [9.597, 8.398, 8.521], [3.162, 4.442, 8.761], [3.12, 7.67, 7.234], [1.366, 6.71, 5.488], [6.04, 6.728, 10.4], [2.318, 7.966, 15.735], [1.486, 10.099, 23.348], [1.488, 6.601, 23.352], [7.463, 5.708, 18.949], [4.054, 4.727, 19.239], [1.485, 3.098, 23.349], [5.578, 4.183, 15.778], [10.17, 6.519, 19.672], [3.969, 1.429, 19.14], [4.951, 6.665, 19.712], [7.202, 7.05, 16.193], [4.189, 3.026, 14.94], [6.321, 10.487, 14.904], [3.892, 4.851, 21.339], [4.457, 5.743, 14.798], [9.141, 4.856, 21.338], [2.637, 8.35, 22.924], [2.692, 10.134, 18.763], [4.739, 1.397, 17.407], [9.145, 8.349, 21.339], [4.509, 7.881, 17.497], [2.634, 1.349, 22.921], [6.412, 1.352, 21.535], [3.219, 6.438, 16.39], [0.051, 10.099, 21.819], [5.302, 6.6, 21.823], [3.915, 8.681, 19.249], [9.354, 8.294, 19.184], [9.138, 1.355, 21.336], [1.166, 4.851, 21.534], [9.178, 10.103, 23.287], [9.176, 3.103, 23.289], [2.574, 5.701, 18.197], [9.179, 6.601, 23.294], [6.603, 2.472, 15.952], [2.02, 4.95, 15.63], [9.972, 9.018, 13.396], [9.092, 4.74, 19.21], [6.416, 4.852, 21.533], [3.192, 10.526, 15.756], [9.757, 4.757, 17.305], [-0.006, 3.194, 19.714], [3.888, 1.35, 21.339], [6.739, 6.6, 23.352], [3.929, 10.102, 23.296], [0.552, 1.678, 17.564], [6.34, 6.954, 17.975], [7.883, 1.351, 22.92], [7.535, 8.524, 18.422], [3.929, 6.598, 23.292], [7.888, 8.35, 22.923], [1.171, 8.35, 21.533], [2.634, 4.848, 22.923], [6.735, 3.103, 23.35], [6.419, 8.349, 21.535], [5.298, 3.102, 21.822], [6.737, 10.099, 23.349], [9.7, 1.444, 19.001], [3.784, 0.744, 13.334], [5.299, 10.1, 21.824], [5.159, 3.077, 19.744], [10.108, 8.59, 17.437], [0.049, 3.101, 21.82], [-0.318, 10.089, 19.696], [7.886, 4.851, 22.922], [1.163, 1.35, 21.532], [8.469, 2.478, 16.471], [0.051, 6.602, 21.823], [2.848, 3.093, 18.816], [4.742, 1.155, 15.465], [3.894, 8.356, 21.342], [3.925, 3.1, 23.291], [8.765, 0.637, 17.095], [5.124, 10.107, 19.71], [7.311, 7.156, 11.412], [5.091, 5.145, 17.464], [8.224, 9.053, 16.164], [0.244, 3.81, 11.938], [1.256, 10.026, 16.789], [6.263, 4.675, 11.961], [0.693, 9.986, 14.652], [9.261, 0.284, 12.659], [1.306, 3.82, 17.399], [3.048, 4.406, 14.061], [6.289, 6.488, 13.506], [9.216, 3.533, 13.039], [9.696, 7.776, 14.943], [8.313, 2.872, 18.468], [2.828, 9.291, 13.968], [9.123, 5.737, 15.338], [9.447, 3.341, 14.972]]}, "run_times": ["melt and quench of 2 cells with the learned potential PET-MAD, 64 runs (163 atoms): 2,871 to 4,697 s each on 4 vCPUs (AMD EPYC).", "r²SCAN relaxation in VASP, 126 runs (163 atoms): 988 to 4,144 s each on 16 vCPUs (AMD EPYC, Intel Xeon).", "HSE06 single point in VASP, 4 runs (163 atoms): 1,244 to 1,640 s each on 16 vCPUs (AMD EPYC, Intel Xeon)."]}